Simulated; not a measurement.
{"formula": "Sr3CaTe4", "space_group": "Cmmm", "property": "Bader charges", "method": {"name": "r²SCAN+rVV10, with Bader's analysis of the density", "program": "our DFT code", "known_error": "In our tests on over 100 crystals, our DFT code's and VASP's mean charges of an element differed by 0.01 e in the median, and by about 0.3 e at most, in perchlorates, where our DFT code's match a calculation with all the electrons."}, "notes": ["A Bader charge is not an oxidation state: in a salt it's usually smaller, and in an alloy it also counts how the atoms share the space.", "Our own script averages the atoms' charges, and gives any maximum of the density on a bond between two like atoms of a non-metal or metalloid to those atoms.", "The values leave out spin–orbit coupling.", "The remaining notes are on the crystal's structure and ground state.", "The gap in r²SCAN+rVV10 is typically 20 to 30% too narrow, by our tests.", "With spin–orbit coupling a gap in r²SCAN+rVV10 is usually too narrow, so it needn't be nearer the real one than the gap without."], "values": {"mean_charges_e": {"Sr": 1.48, "Ca": 1.5, "Te": -1.48}, "mean_basin_volumes_Å3": {"Sr": 20.4, "Ca": 15.4, "Te": 52.4}}, "structure": {"cell": {"a": 9.32, "b": 13.178, "c": 4.659}, "sites": [["Sr", "2a", 0, 0, 0], ["Sr", "4f", 0.25, 0.25, 0.5], ["Ca", "2b", 0.5, 0, 0], ["Te", "4h", 0.2584, 0, 0.5], ["Te", "4i", 0, 0.2543, 0]], "relaxed_in": "r²SCAN+rVV10", "starting_structure": "a calculated one from the Alexandria database"}, "ground_state": {"method": "r²SCAN+rVV10", "program": "our DFT code", "energy_above_hull_meV_per_atom": 8, "magnetic_order": "none"}, "run_times": {"this_property": ["Our DFT code, r²SCAN+rVV10 single point with Bader charges (8 atoms, 128 k-points): 23 s on 4 vCPUs (AMD EPYC)."]}}